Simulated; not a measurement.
{"formula": "La2NiO4", "space_group": "I4/mmm", "property": "effective masses", "method": {"name": "r²SCAN+U without spin–orbit coupling or phonons, as the bare bands' conductivity masses, averaged over each edge's carriers at 300 K", "program": "The DFT code and BoltzTraP2 26.3.1", "known_error": "We have no test on magnets, whose masses depend strongly on the functional and the U."}, "notes": ["A carrier's mass is the harmonic mean over directions.", "The distance to the next band is the least at one k-point, among the states within 0.1 eV of the edge.", "The moments are held in their order, which a real crystal may have lost at 300 K. Another order, even of nearly the same energy, can halve or double a heavy mass.", "Values are capped at 50 mₑ. A heavier mass is only rough, and the interpolation's noise can make it far too light.", "These masses can depend strongly on the U, and with the same U two codes differed by a quarter in one of our tests. Real carriers in such a crystal may hop as small polarons, which are left out.", "The remaining notes are on the crystal's structure and ground state.", "A measured crystal that otherwise matches it is reported with a distortion to a lower symmetry, which the calculated one lacks.", "A real form can lie above another if it is made at high pressure or temperature. DFT can also misrank two forms, as r²SCAN puts rutile above anatase, and hcp Co above bcc.", "In our tests on oxides of divalent Mn or Ni, the gap in r²SCAN with a U was mostly too narrow, by up to 1.8 eV.", "r²SCAN+U can choose the wrong magnetic order, or give one to a crystal that really has none."], "caution": "The crystal's structure or ground state is in some doubt; see the notes after the results.", "values": {"electron_mass_mₑ": 0.59, "electron_masses_by_direction_mₑ": {"in the ab plane": 0.52, "along c": 0.79}, "electron_density_of_states_mass_mₑ": 0.59, "effective_density_of_conduction_states_at_300_K_per_cm3": 1.1e+19, "distance_to_the_next_conduction_band_of_its_spin_eV": 1.22, "hole_mass_mₑ": 1.0, "hole_masses_by_direction_mₑ": {"in the ab plane": 0.67, "along c": "over 50"}, "hole_density_of_states_mass_mₑ": 2.9, "effective_density_of_valence_states_at_300_K_per_cm3": 1.3e+20, "distance_to_the_next_valence_band_of_its_spin_eV": 0.53}, "structure": {"cell": {"a": 3.887, "c": 12.509}, "sites": [["La", "4e", 0, 0, 0.3637], ["Ni", "2a", 0, 0, 0], ["O", "4c", 0, 0.5, 0], ["O", "4e", 0, 0, 0.1776]], "relaxed_in": "r²SCAN+U (U = 2.4 eV on Ni)", "starting_structure": "a calculated one from the Materials Project"}, "ground_state": {"method": "r²SCAN+U", "program": "dft", "energy_above_hull_meV_per_atom": 16, "magnetic_order": "antiferromagnetic"}, "notes_on_the_results": {"notes": ["Holes: 0.67 mₑ in the ab plane and 74 along c, with a harmonic mean of 1.00. Their density-of-states mass, with all bands and valleys, is 2.92 mₑ. At the edge's own wavevector, the next band of its spin lies 0.96 eV lower. Among the states within 0.1 eV of the edge, that vertical distance falls to about 0.53 eV.", "The magnetic cell is twice as large as the crystal's primitive cell. That folds the bands, so the next band can be the same one, brought from another wavevector.", "The remaining notes are on the crystal's structure and ground state.", "Another structure of this formula, a measured one (COD 1006044) in space group Cmce, lies 6 meV per atom below the crystal."]}, "run_times": {"this_property": ["r²SCAN+U single point with band energies, 5 runs (14 atoms, 200 k-points, spin-polarised): from 19 s (bands at 62 k-points) to 45 s (bands at 260 k-points) on 16 vCPUs, summing to 2.5 min.", "BoltzTraP2, band interpolation and Boltzmann transport (14 atoms, 4 bands, 531 irreducible k-points): 6 s on 4 vCPUs (AMD EPYC).", "Together these used 41 vCPU-minutes."]}}